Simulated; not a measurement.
{"subject": "AlP with Sn on 3.12% of the Al sites (7.6×10²⁰ cm⁻³)", "series": ["Dopants on 3.12% of the Al sites of AlP (7.6×10²⁰ cm⁻³)", "Sn on Al in AlP"], "host": {"name": "AlP", "space_group": "F-43m", "conventional_vectors_ang": {"a": [5.478, 0.0, 0.0], "b": [0.0, 5.478, 0.0], "c": [0.0, 0.0, 5.478]}, "about": "Its lattice was relaxed beforehand in our DFT code, with r²SCAN.", "conduction_edge_at": "X", "valence_edge_at": "Γ"}, "cell": {"about": "One neutral dopant in a periodic cell with the undoped lattice, so the dopants form an ordered array, all of them substitutional, with no pairs, clusters or compensating defects. It doesn't show whether so much can be dissolved, or how much of it would be active in a real sample. In particular, one neutral dopant can't form a negative DX centre by taking another's electron.", "formula": "Al31P32Sn", "nearest_dopants_apart_ang": 11.0, "vectors_ang": [[10.957, 0.0, 0.0], [0.0, 10.957, 0.0], [0.0, 0.0, 10.957]]}, "structure": {"method": "r²SCAN in VASP 6.6.1 (our patched build), on a k-mesh of 3×3×3, through Γ, with our own optimiser. PBEsol first relaxed 6 starts with no symmetry in a cell of 64 atoms: the dopant on its site, with its neighbours moved out or in, with a bond broken in either of two ways, and shaken. r²SCAN then relaxed the lowest few there, each with the symmetry that it nearly had, and the best once more with no symmetry and a bond stretched. A form with less symmetry is taken only if it's lower by about 0.03 eV. In r²SCAN, a dopant whose valence differs from the replaced atom's began with a moment, and unless one is given lost it, or was lower without it. A hybrid's own relaxation, which wasn't run, might trap a carrier that this leaves free. On a k-mesh of 6×6×6, shifted off Γ, the best form's forces were large, so it was relaxed again there.", "site": "Al site, beside 4 P", "point_group": "-43m", "keeps_the_site's_symmetry": true, "dopant's_move_ang": 0.0, "bonds_ang": ["P 2.506", "P 2.506", "P 2.506", "P 2.506"], "the_replaced_atom's_bonds_ang": ["P 2.372", "P 2.372", "P 2.372", "P 2.372"], "atoms_near_the_dopant_ang": ["Sn 0.000 0.000 0.000", "P 1.447 1.447 1.447", "P 1.447 -1.447 -1.447", "P -1.447 1.447 -1.447", "P -1.447 -1.447 1.447", "Al -0.021 2.773 2.773", "Al 0.021 2.773 -2.773", "Al 0.021 -2.773 2.773", "Al -0.021 -2.773 -2.773", "Al 2.773 -0.021 2.773", "Al 2.773 0.021 -2.773", "Al 2.773 2.773 -0.021", "Al 2.773 -2.773 0.021", "Al -2.773 0.021 2.773", "Al -2.773 -0.021 -2.773", "Al -2.773 2.773 0.021", "Al -2.773 -2.773 -0.021"]}, "lattice_strain": {"method": "r²SCAN in VASP 6.6.1 (our patched build): the doped cell's stress, less the undoped cell's and corrected for the plane waves' cutoff and the forces left on its atoms, over the host's stiffness. This is the strain that would free the cell, to first order, averaged over the dopant's orientations. It includes the free carriers' own effect. The bands below are at the undoped lattice, and the gap's further change is the undoped host's under this strain, in r²SCAN.", "known_error": "Against measured lattices, for 17 dopants in Si, Ge, diamond, GaAs, GaSb and two oxides, the median error in the strain over the dopants' density was 0.25 Å³, or 9%, with every sign right, which passed our check. In those oxides, Nb's in SrTiO₃ was 1% too large, and Sn's in In₂O₃ 37% too small. It has no layered host.", "mean_linear_strain_percent": 0.158, "linear_strain_over_the_dopants'_density_ang3": 2.07, "gap's_further_change_eV": 0.008}, "bands": {"method": "Each method is a self-consistent run in VASP 6.6.1 (our patched build) on the structure above, with a Gaussian smearing of 0.08 eV and no spin–orbit coupling. Our own script unfolds its orbitals by projecting them on the host's Bloch states. A doped cell's band edge is where most of the weight of the host's edge state has gone, so the dopant's own states may lie in the gap beyond it. Where the dopant splits degenerate states, an edge or valley is the mean of those that fold onto one k-point of the cell. Changes are from the same cell with no dopant, and an edge's own shift is against the mean potential at the cores of the host's atoms beyond the dopant's neighbours. A share on an atom is that of the weight within all the atoms' spheres. Carriers count as free where over half of their orbital (or 35%, if that gives a whole number of them) lies on the host's few states nearest the edge, or nearly all on its nearest dozen, and the edge itself holds some. Two filled orbitals that share one such state evenly count as one. The plane waves reach 330 eV, with the PAW files Al_GW, P_GW and Sn_d. The undoped host's Fermi surface for that many carriers comes from fine k-meshes of its primitive cell, in the same method, at 0 K, and gives the rigid bands' values. The unfolded band's shift and slope at 2 pairs of k-points then give the values with the dopant, and those with the same carriers in a uniform background in its place. Those points lie away from the array's Bragg planes, on HSE06's surface for the nearest of 0.5, 1, 2 or 3 carriers in the cell. An ordered array also slows an orbital just by mixing in the host's states that it folds nearby, as a random alloy wouldn't. So the slope is divided by that which the same mixture of up to 14 of the nearest would have in the rigid bands. The Fermi level and the edges keep the array's repulsion between those states, except among nearly level ones, whose mean is taken. The optical mass is ne²/ε₀ωp², with ωp unscreened, so a measured plasma edge lies lower by about √ε∞. It has no enhancement by phonons. None of these functionals has the carriers' dynamical screening, which narrows a real doped crystal's gap, and only the hybrid has part of their exchange. Levels are from the doped cell's valence edge, and their ranges are over the k-points that were run. The dopant's own are the states with over a quarter of their weight on it, within the energies that were looked at.", "known_error": "The masses missed our check against measured plasma energies: for 10 pairs of host and dopant, HSE06's median error was 32%, and the meta-GGAs' 19 to 34%. In HSE06, Mo in In₂O₃ got no mass, and counts as a miss. P in Ge was within 1%, Sn in In₂O₃ about 10% too light, C in GaAs 45% too heavy, and Nb in SrTiO₃ 65% too light. Two labs' masses for Al in ZnO themselves differ by a factor of 1.8. The rise of the absorption edge, or of the Fermi level over the valence edge, missed our check: for 10 donors in oxides and GaN, HSE06's was always above the measured one, by a median of 0.24 eV, or 82%, and the meta-GGAs' by 0.23 to 0.29 eV. It had the right order in 39 of the 41 pairs of one lab's samples that differ by over 0.05 eV. The gap's narrowing by carriers missed our check: for Si in β-Ga₂O₃ and Zn in GaAs, HSE06 gave only about 12% of that inferred from measurements, and the meta-GGAs about 5%. In our tests on F in ZnO and Al in Si, a cutoff of 620 eV with finer grids moved the meta-GGAs' change of gap, Fermi level and mass by at most 1%. For Al in 54 atoms of Si, a finer k-mesh moved HSE06's by 3%, 1% and under 1%. The array's shape matters. For 147 dopants in two shapes of cell, scaled to one concentration, r²SCAN's change of gap differed by a median of 0.012 eV (28% of it), and for one in ten by over 0.04 eV, or more than its own size. Between two shapes of cell, for 120 donors and acceptors in r²SCAN, the dopant's effect on the Fermi level differed by a median of 0.006 eV (2% of its depth), and for one in ten by over 0.04 eV (9%). Its effect on the mass differed by under 4% of the mass for nine in ten.", "HSE06, a screened hybrid": {"k_mesh": "2×2×2, shifted off Γ", "spin": "It was run without spin.", "outcome": "Each dopant gives 1 free electron to the host's conduction band, or 7.6×10²⁰ cm⁻³.", "undoped_gap_eV": 2.285, "gap_change_eV": -0.038, "conduction_edge": {"shift_eV": -0.074, "weight_kept_percent": 99, "on_the_dopant_percent": 4.6}, "valence_edge": {"shift_eV": -0.036, "weight_kept_percent": 99, "on_the_dopant_percent": 0.9}, "free_electrons": {"with_the_dopant": {"fermi_level_above_the_conduction_edge_eV": 0.354, "fermi_level_above_the_valence_edge_eV": 2.601, "optical_mass_in_electron_masses": 0.413, "unscreened_plasma_energy_eV": 1.59}, "undoped_in_a_uniform_background": {"gap_change_eV": -0.039, "fermi_level_above_the_conduction_edge_eV": 0.369, "optical_mass_in_electron_masses": 0.402, "unscreened_plasma_energy_eV": 1.62}, "undoped_with_rigid_bands": {"fermi_level_above_the_conduction_edge_eV": 0.363, "optical_mass_in_electron_masses": 0.407, "unscreened_plasma_energy_eV": 1.6, "states_at_the_fermi_level_per_eV_cm3": 3.6e+21}}, "band_at_the_fermi_surface": {"slope_over_the_undoped_band's": 0.98, "at_each_pair_of_k_points": [0.98, 0.99], "with_only_the_seven_nearest_put_down_to_the_array": 0.98, "with_the_array's_own_slowing": 0.98, "weight_kept_percent": 97, "on_the_dopant_percent": 6.5, "mostly_in_its_shell": "p", "on_the_replaced_atom_when_undoped_percent": 1.7}, "dopant's_own_levels": [{"shell": "s", "lies": "in the conduction band", "mean_eV": 3.17, "range_eV": [3.17, 3.17], "filled_percent": 0, "on_the_dopant_percent": 27}], "energies_looked_at_eV": [-1.0, 4.9]}, "r²SCAN, a meta-GGA": {"k_mesh": "6×6×6, shifted off Γ", "spin": "It was started with a moment, and lost it.", "outcome": "Each dopant gives 1 free electron to the host's conduction band, or 7.6×10²⁰ cm⁻³.", "undoped_gap_eV": 1.933, "gap_change_eV": -0.017, "conduction_edge": {"shift_eV": -0.058, "weight_kept_percent": 99, "on_the_dopant_percent": 5.1}, "valence_edge": {"shift_eV": -0.041, "weight_kept_percent": 99, "on_the_dopant_percent": 0.8}, "free_electrons": {"with_the_dopant": {"fermi_level_above_the_conduction_edge_eV": 0.335, "fermi_level_above_the_valence_edge_eV": 2.251, "optical_mass_in_electron_masses": 0.438, "unscreened_plasma_energy_eV": 1.55}, "undoped_in_a_uniform_background": {"gap_change_eV": -0.011, "fermi_level_above_the_conduction_edge_eV": 0.353, "optical_mass_in_electron_masses": 0.42, "unscreened_plasma_energy_eV": 1.58}, "undoped_with_rigid_bands": {"fermi_level_above_the_conduction_edge_eV": 0.352, "optical_mass_in_electron_masses": 0.421, "unscreened_plasma_energy_eV": 1.58, "states_at_the_fermi_level_per_eV_cm3": 3.8e+21}, "rigid_bands'_change_with_spin_orbit_coupling": {"fermi_level's_depth_eV": 0.0, "optical_mass_percent": 0}}, "band_at_the_fermi_surface": {"slope_over_the_undoped_band's": 0.96, "at_each_pair_of_k_points": [0.95, 0.97], "with_only_the_seven_nearest_put_down_to_the_array": 0.96, "with_the_array's_own_slowing": 0.96, "weight_kept_percent": 96, "on_the_dopant_percent": 7.8, "mostly_in_its_shell": "p", "on_the_replaced_atom_when_undoped_percent": 1.6}}, "TASK, a meta-GGA made for band gaps": {"k_mesh": "6×6×6, shifted off Γ", "spin": "It was started with a moment, and lost it.", "outcome": "Each dopant gives 1 free electron to the host's conduction band, or 7.6×10²⁰ cm⁻³.", "undoped_gap_eV": 2.491, "gap_change_eV": -0.045, "conduction_edge": {"shift_eV": -0.084, "weight_kept_percent": 99, "on_the_dopant_percent": 5.1}, "valence_edge": {"shift_eV": -0.038, "weight_kept_percent": 99, "on_the_dopant_percent": 0.8}, "free_electrons": {"with_the_dopant": {"fermi_level_above_the_conduction_edge_eV": 0.341, "fermi_level_above_the_valence_edge_eV": 2.788, "optical_mass_in_electron_masses": 0.458, "unscreened_plasma_energy_eV": 1.51}, "undoped_in_a_uniform_background": {"gap_change_eV": -0.049, "fermi_level_above_the_conduction_edge_eV": 0.376, "optical_mass_in_electron_masses": 0.399, "unscreened_plasma_energy_eV": 1.62}, "undoped_with_rigid_bands": {"fermi_level_above_the_conduction_edge_eV": 0.37, "optical_mass_in_electron_masses": 0.404, "unscreened_plasma_energy_eV": 1.61, "states_at_the_fermi_level_per_eV_cm3": 3.5e+21}}, "band_at_the_fermi_surface": {"slope_over_the_undoped_band's": 0.88, "at_each_pair_of_k_points": [0.85, 0.9], "with_only_the_seven_nearest_put_down_to_the_array": 0.87, "with_the_array's_own_slowing": 0.86, "weight_kept_percent": 82, "on_the_dopant_percent": 12.0, "mostly_in_its_shell": "s", "on_the_replaced_atom_when_undoped_percent": 1.5}}, "LAK, a meta-GGA made for gaps and bonding": {"k_mesh": "6×6×6, shifted off Γ", "spin": "It was started with a moment, and lost it.", "outcome": "Each dopant gives 1 free electron to the host's conduction band, or 7.6×10²⁰ cm⁻³.", "undoped_gap_eV": 2.399, "gap_change_eV": -0.017, "conduction_edge": {"shift_eV": -0.059, "weight_kept_percent": 99, "on_the_dopant_percent": 5.5}, "valence_edge": {"shift_eV": -0.042, "weight_kept_percent": 99, "on_the_dopant_percent": 0.8}, "free_electrons": {"with_the_dopant": {"fermi_level_above_the_conduction_edge_eV": 0.302, "fermi_level_above_the_valence_edge_eV": 2.683, "optical_mass_in_electron_masses": 0.478, "unscreened_plasma_energy_eV": 1.48}, "undoped_in_a_uniform_background": {"gap_change_eV": -0.004, "fermi_level_above_the_conduction_edge_eV": 0.324, "optical_mass_in_electron_masses": 0.449, "unscreened_plasma_energy_eV": 1.53}, "undoped_with_rigid_bands": {"fermi_level_above_the_conduction_edge_eV": 0.324, "optical_mass_in_electron_masses": 0.449, "unscreened_plasma_energy_eV": 1.53, "states_at_the_fermi_level_per_eV_cm3": 4.1e+21}}, "band_at_the_fermi_surface": {"slope_over_the_undoped_band's": 0.94, "at_each_pair_of_k_points": [0.92, 0.95], "with_only_the_seven_nearest_put_down_to_the_array": 0.94, "with_the_array's_own_slowing": 0.93, "weight_kept_percent": 92, "on_the_dopant_percent": 9.5, "mostly_in_its_shell": "s", "on_the_replaced_atom_when_undoped_percent": 1.7}}, "agreement": "The methods agree on the number of free carriers. At the undoped lattice the gap narrows in HSE06, r²SCAN, TASK and LAK. Against the rigid bands', the optical mass changes by no more than 8% in HSE06, r²SCAN and LAK, and rises in TASK. That difference may be due to the correction for the array, rather than to the functionals."}, "run_times": ["PBEsol relaxation of a doped cell in VASP, 6 runs (64 atoms): 215 to 355 s each on 8 vCPUs (AMD EPYC, Intel Xeon).", "r²SCAN relaxation of a doped cell in VASP, 2 runs (64 atoms): 199 to 298 s each on 16 vCPUs (Intel Xeon).", "r²SCAN relaxation of a doped cell in VASP, 2 runs (64 atoms): 740 to 768 s each on 32 vCPUs (AMD EPYC).", "r²SCAN bands of the doped cell in VASP (64 atoms): 434 s on 16 vCPUs (Intel Xeon).", "r²SCAN stress of the doped cell in VASP, 2 runs (64 atoms): 938 to 1,087 s each on 16 vCPUs (AMD EPYC, Intel Xeon).", "r²SCAN stress of the undoped cell in VASP (64 atoms): 581 s on 16 vCPUs (Intel Xeon).", "r²SCAN bands of the doped cell in VASP (64 atoms): 616 s on 32 vCPUs (AMD EPYC).", "r²SCAN bands of the undoped cell in VASP (64 atoms): 562 s on 16 vCPUs (AMD EPYC).", "r²SCAN bands of the undoped cell with carriers in a uniform background in VASP (64 atoms): 430 s on 16 vCPUs (AMD EPYC).", "TASK bands of the doped cell in VASP (64 atoms): 637 s on 32 vCPUs (AMD EPYC).", "TASK bands of the undoped cell in VASP (64 atoms): 509 s on 16 vCPUs (AMD EPYC).", "TASK bands of the undoped cell with carriers in a uniform background in VASP (64 atoms): 558 s on 16 vCPUs (Intel Xeon).", "LAK bands of the doped cell in VASP (64 atoms): 610 s on 32 vCPUs (Intel Xeon).", "LAK bands of the undoped cell in VASP (64 atoms): 370 s on 16 vCPUs (Intel Xeon).", "LAK bands of the undoped cell with carriers in a uniform background in VASP (64 atoms): 535 s on 16 vCPUs (AMD EPYC).", "HSE06 bands of the doped cell in VASP (64 atoms): 863 s on 32 vCPUs (AMD EPYC).", "HSE06 bands of the undoped cell in VASP (64 atoms): 871 s on 32 vCPUs (AMD EPYC).", "HSE06 bands of the undoped cell with carriers in a uniform background in VASP (64 atoms): 899 s on 32 vCPUs (AMD EPYC)."]}